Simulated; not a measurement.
{"formula": "MnSi", "space_group": "P2_13", "property": "surface energy and work function", "of": {"face": "(1 1 0)", "termination": "Si, with MnSi at 0.61 Å beneath it as cut"}, "method": {"name": "r²SCAN on a slab", "program": "dft", "known_error": "In our r²SCAN tests on four faces of Fe and Ni, work functions were 0.25 to 1.0 eV too low, and Fe's mean surface energy matched measurement; other magnets' are untested."}, "notes": ["The slab was started in the crystal's magnetic order, and no other was tried at the face.", "The surface stress is rough: in our test on one face of a metal, it went from 0.8 to 1.9 N/m with the mesh and the thickness.", "The moments are sizes, for each element's outermost atoms, however deep those lie. Each is within a sphere whose radius is about 0.4 of its atom's shortest bond, so a change in that bond at the face changes the value by that alone.", "The cut breaks 34.1 Mn–Si (2.32 to 2.53 Å) and 13.6 Mn–Mn (2.80 Å) bonds per nm², for the two new faces together.", "The slab is bare and stoichiometric. A learned potential (PET-OMat) chose its cut and starting positions, from which r²SCAN relaxed it. A reconstruction may have been missed, and no other thickness was tried.", "The remaining notes are on the crystal's structure and ground state.", "r²SCAN can give a metal moments that are too large, or that the real one lacks, and can choose the wrong order."], "structure": {"cell": {"a": 4.556}, "sites": [["Mn", "4a", 0.1109, 0.1109, 0.1109], ["Si", "4a", 0.4047, 0.4047, 0.4047]], "relaxed_in": "r²SCAN", "starting_structure": "a measured one from the Crystallography Open Database", "slab": {"atoms": 32, "thickness_A": 12.9, "surface_cell": {"a": 4.56, "b": 6.44, "gamma": 90.0}}}, "values": {"surface_energy_J_per_m2": 1.83, "work_function_eV": 4.93, "tensile_surface_stress_averaged_over_directions_N_per_m": 1.3, "outer_atoms_move_out_from_slab_middle_A": {"Si": 0.07}, "moment_within_spheres_of_topmost_atoms_μB": {"Mn": 2.73}, "their_moment_within_spheres_in_the_crystal_μB": {"Mn": 2.19}}, "ground_state": {"method": "r²SCAN", "program": "dft", "energy_above_hull_meV_per_atom": 0, "magnetic_order": "ferromagnetic"}, "run_times": {"this_property": ["The learned potential PET-OMat, first guess at the structure, which DFT may not use (8 atoms): 10 s on 4 vCPUs (Intel Xeon).", "The learned potential PET-OMat, screening and relaxations of candidate slabs, 3 runs (at most 96 atoms): from 41 s (1 face) to 98 s (8 faces) on 16 vCPUs, summing to 3.3 min.", "r²SCAN relaxation in a fixed cell, 4 runs (spin-polarised, cell with vacuum): from 7.3 min (24 atoms, 64 k-points, 4 steps) to 2.2 h (64 atoms, 24 k-points, 15 steps) on 16 vCPUs, summing to 2.6 h.", "r²SCAN single point, 8 runs (spin-polarised): from 1.7 min (8 atoms, 2,160 k-points) to 78 min (64 atoms, 45 k-points, cell with vacuum) on 16 vCPUs (AMD EPYC), summing to 1.7 h.", "Together these used 71 vCPU-hours.", "These runs were for 4 cuts of its faces together."]}}